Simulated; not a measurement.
{"formula": "Fe3Pt", "space_group": "Pm-3m", "property": "electric field gradients and quadrupole couplings", "method": {"name": "r²SCAN", "program": "dft", "known_error": "In our tests on 74 crystals, none a known magnet or with a U, 83 quadrupole couplings lay typically 10% from the measured ones, but small ones can be far off, and in four salts with nearly degenerate d orbitals Fe's Mössbauer splittings were mostly 1.6 to 3 times too large."}, "notes": ["The gradients are for atoms at rest. Vzz is the tensor's principal value of largest size.", "Spin–orbit coupling is left out, which can move the gradients at and beside Pt. In our tests it moved some heavy elements' by next to nothing, and Bi's in Bi₂Se₃ by over half.", "The gradients are those of the magnetic state, whose order, uneven filling of the orbitals or slight distortion can give a site a gradient or an asymmetry that the structure's symmetry forbids. Where it makes a site's atoms differ, the largest is given.", "The remaining notes are on the crystal's structure and ground state.", "A real form can lie above another if it is made at high pressure or temperature. DFT can also misrank two forms, as r²SCAN puts rutile above anatase, and hcp Co above bcc.", "r²SCAN puts the magnetic metals Cr, Fe and Co too low in energy beside many of their compounds, so one that has been made can seem unstable, most of all where that element is among its competing phases.", "r²SCAN can give a metal moments that are too large, or that the real one lacks, and can choose the wrong order."], "caution": "The crystal's structure or ground state is in some doubt; see the notes after the results.", "values": {"sites": {"Fe": {"Vzz_1e21_V_per_m2": -0.89, "asymmetry": 0.0, "Vzz_axis": "along ⟨100⟩"}, "Pt": {"Vzz_1e21_V_per_m2": 0.0}}}, "structure": {"cell": {"a": 3.746}, "sites": [["Fe", "3c", 0, 0.5, 0.5], ["Pt", "1a", 0, 0, 0]], "relaxed_in": "r²SCAN", "starting_structure": "a measured one from the Crystallography Open Database"}, "ground_state": {"method": "r²SCAN", "program": "dft", "energy_above_hull_meV_per_atom": 52, "magnetic_order": "ferromagnetic"}, "notes_on_the_results": {"notes": ["By Löwdin's projections, Fe's d orbitals hold 6.63 electrons, and dxy + dx²−y² − (dxz + dyz)/2 − dz² is −0.16, with z along the axis of Vzz. These counts move charge from anions to cations, so they compare only between sites with like neighbours, and to about 0.03 electron. A positive imbalance makes Vzz more positive, but uneven p orbitals, which aren't counted, often outweigh it.", "The remaining notes are on the crystal's structure and ground state.", "The crystal lies 52 meV per atom above another structure of this formula, one from Alexandria in space group Pm-3n."]}, "run_times": {"this_property": ["r²SCAN single point with electric field gradients (4 atoms, 19,652 k-points, spin-polarised): 27 s on 16 vCPUs (AMD EPYC).", "r²SCAN single point with electric field gradients (4 atoms, 8,788 k-points, spin-polarised): 82 s on 4 vCPUs (Intel Xeon).", "r²SCAN single point (4 atoms, 4,000 k-points, spin-polarised): 39 s on 4 vCPUs (Intel Xeon).", "Together these used 15 vCPU-minutes."]}}